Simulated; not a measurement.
{"formula": "MnCo0.25Ni0.75Si", "space_group": "Pnma", "property": "random alloy", "of": {"alloy": "MnCo1-xNixSi", "x": 0.75}, "method": {"name": "r²SCAN on a special quasirandom cell of 60 atoms, at 0 K and without the entropy of mixing", "program": "The DFT code, and icet 4.0 for the arrangement", "known_error": "We have no test on such alloys, and in our tests on eight alloys of two metals, the mixing energy missed the measured or fitted one by 17 meV per atom on average, and by 48 in Cu–Au."}, "notes": ["The cell's spins were started in the ferromagnetic order that was found for MnNiSi, but any on Co as they lie in MnCoSi. No other start was tried, so a lower state may exist, and a real alloy's spins may be disordered. The mixing energy is taken from each end member's own lowest state, which for MnCoSi is ferromagnetic.", "In our tests on metals, r²SCAN made strong magnets' moments 14% too large on average, and gave moments to many that have no magnetic order, which can also shift a mixing energy.", "r²SCAN puts the magnetic metals Cr, Fe and Co too low in energy beside many of their compounds, so one that has been made can seem unstable, most of all where that element is among its competing phases. In our tests, the formation energies of CoSb, Co₂P, Zr₂Co, HfCo₂, FeGe, FeSi and Cr₃Si lay about 0.1 to 0.2 eV per atom above measured ones, but those of Pt's alloys with Cr or Fe (CrPt₃, FePt, FePt₃ and Fe₃Pt) lay about as far below."], "values": {"mixing_energy_meV_per_atom": 8.1, "interaction_parameter_eV_per_shared_site": 0.13, "formation_energy_eV_per_atom": -0.504, "net_spin_moment_μB_per_atom": 1.07, "mean_sizes_of_spin_moments_in_atomic_spheres_μB": {"Mn": 3.18, "Ni": 0.12, "Co": 0.67, "Si": 0.11}, "density_g_per_cm3": 6.57, "volume_Å3_per_atom": 11.94, "volume_above_vegards_law_percent": -0.3}, "structure": {"cell": {"a": 5.88, "b": 3.564, "c": 6.838}, "sites": [["Mn", "4c", 0.0281, 0.25, 0.1735], [{"Co": 0.25, "Ni": 0.75}, "4c", 0.1458, 0.25, 0.5602], ["Si", "4c", 0.2655, 0.25, 0.8725]], "relaxed_in": "r²SCAN", "starting_structure": "one between the relaxed MnCoSi and MnNiSi, both begun in the structure of MnCoSi, which is a measured one from the Crystallography Open Database"}, "ground_state": {"method": "r²SCAN", "program": "dft", "energy_above_hull_meV_per_atom": 8}, "notes_on_the_results": {"notes": ["The mixing energy takes the end members on the cell's own k-points, and would be 8.3 meV per atom with them on their usual meshes. In our tests on small cells of metals, the k-points left errors of up to 4 meV per atom in the mixing energy.", "MnNiSi has no spin on some or all of the sites of Co, whose spins were started all parallel, which needn't be their own order.", "The structure is the supercell's average, in MnCoSi's symmetry, and the atoms lie up to 0.04 Å from its sites. A learned potential took the relaxation's first steps, and DFT finished it.", "The formation energy is relative to antiferromagnetic δ-Mn (lower in r²SCAN than its usual form), ferromagnetic fcc Ni, ferromagnetic fcc Co (lower in r²SCAN than its usual form) and diamond Si."]}, "run_times": {"this_property": ["r²SCAN single point, 13 runs (spin-polarised): from 12 s (12 atoms, 72 k-points) to 64 s (12 atoms, 600 k-points) on 4 vCPUs, summing to 7.6 min.", "r²SCAN single point, 2 runs (24 atoms, spin-polarised): 3 s (160 k-points, light settings) and 4 s (300 k-points) on one H100 GPU.", "r²SCAN relaxation (12 atoms, 280 k-points, spin-polarised, 6 steps): 15 s on 16 vCPUs (AMD EPYC).", "r²SCAN relaxation, 2 runs (12 atoms, spin-polarised): 46 s (600 k-points, 5 steps) and 84 s (280 k-points, 6 steps) on 4 vCPUs.", "r²SCAN relaxation (24 atoms, 175 k-points, spin-polarised, 6 steps): 5 s on one H100 GPU.", "r²SCAN single point, 4 runs (spin-polarised, light settings): from 2.2 min (12 atoms, 320 k-points) to 2.8 min (24 atoms, 160 k-points) on 4 vCPUs (Intel Xeon 6975P-C), summing to 10 min.", "r²SCAN single point with band energies (12 atoms, 600 k-points, bands at 256 k-points, spin-polarised): 4 s on one H100 GPU.", "r²SCAN single point with band energies (12 atoms, 600 k-points, bands at 8 k-points, spin-polarised): 47 s on 4 vCPUs (Intel Xeon 6975P-C).", "The learned potential PET-OMat, first guess at the structure, which DFT may not use (12 atoms): 11 s on 4 vCPUs (AMD EPYC).", "r²SCAN single point (12 atoms, 60 k-points, spin-polarised): 19 s on 4 vCPUs (Intel Xeon).", "r²SCAN single point, 22 runs (spin-polarised): from 6 s (12 atoms, 384 k-points, light settings) to 11 min (60 atoms, 150 k-points) on 16 vCPUs, summing to 20 min.", "r²SCAN relaxation, 4 runs (spin-polarised): from 19 s (12 atoms, 280 k-points, 6 steps) to 4.0 min (60 atoms, 60 k-points, 5 steps) on 16 vCPUs, summing to 6.1 min.", "r²SCAN single point with band energies (12 atoms, 600 k-points, bands at 270 k-points, spin-polarised): 39 s on 16 vCPUs (Intel Xeon).", "The learned potential PET-OMat, relaxations of the shaken end members, with the choice of their supercell (60 atoms): 28 s on 4 vCPUs (AMD EPYC).", "icet and the learned potential PET-OMat, search for a special quasirandom structure, and its relaxation to start DFT from (60 atoms): 27 s on 4 vCPUs (AMD EPYC).", "Together these used 8.8 vCPU-hours and 15 s of an H100.", "Its runs, timed or not, include those on its pure end members."]}}